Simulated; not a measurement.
{"formula": "SrY2Rh9", "space_group": "R-3m", "property": "Bader charges", "method": {"name": "r²SCAN, with Bader's analysis of the density", "program": "our DFT code", "known_error": "In our tests on over 100 crystals, our DFT code's and VASP's mean charges of an element differed by 0.01 e in the median, and by about 0.3 e at most, in perchlorates, where our DFT code's match a calculation with all the electrons."}, "notes": ["Sites are numbered by element in the order of the structure's list, and are given only where an element's atoms differ by 0.05 e or more.", "A Bader charge is not an oxidation state: in a salt it's usually smaller, and in an alloy it also counts how the atoms share the space.", "Our own script averages the atoms' charges, and gives any maximum of the density on a bond between two like atoms of a non-metal or metalloid to those atoms.", "Electrons between the atoms, as in an electride, count as an atom's unless the density has a maximum there."], "values": {"mean_charges_e": {"Sr": 1.35, "Y": 1.72, "Rh": -0.53}, "charges_of_unlike_sites_e": {"Rh1": -0.75, "Rh2": -0.27, "Rh3": -0.58}, "mean_basin_volumes_Å3": {"Sr": 16.2, "Y": 14.7, "Rh": 18.1}}, "structure": {"cell": {"a": 5.282, "c": 25.943}, "sites": [["Sr", "3a", 0, 0, 0], ["Y", "6c", 0, 0, 0.1385], ["Rh", "3b", 0, 0, 0.5], ["Rh", "6c", 0, 0, 0.3325], ["Rh", "18h", 0.167, 0.833, 0.2504]], "relaxed_in": "r²SCAN", "starting_structure": "a calculated one from the Alexandria database"}, "ground_state": {"method": "r²SCAN", "program": "our DFT code", "energy_above_hull_meV_per_atom": 0, "magnetic_order": "none"}, "run_times": {"this_property": ["Our DFT code, r²SCAN single point with Bader charges (12 atoms, 500 k-points): 32 s on 4 vCPUs (AMD EPYC)."]}}